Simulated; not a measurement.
{"formula": "La2CoSi2", "space_group": "C2/m", "property": "electric field gradients and quadrupole couplings", "method": {"name": "r²SCAN", "program": "dft", "known_error": "In our tests on 74 crystals, none a known magnet or with a U, 83 quadrupole couplings lay typically 10% from the measured ones, but small ones can be far off, and in four salts with nearly degenerate d orbitals Fe's Mössbauer splittings were mostly 1.6 to 3 times too large."}, "notes": ["The gradients are for atoms at rest. Vzz is the tensor's principal value of largest size. A coupling is the size of eQVzz/h, for the isotope's tabulated quadrupole moment Q (Stone, IAEA, INDC(NDS)-0833, 2021). A site's number counts its element's sites in the structure's order.", "The gradients are those of the magnetic state, whose order, uneven filling of the orbitals or slight distortion can give a site a gradient or an asymmetry that the structure's symmetry forbids. Where it makes a site's atoms differ, the largest is given. An NQR line leaves out the hyperfine field of that order, which would split it.", "The remaining notes are on the crystal's structure and ground state.", "r²SCAN puts the magnetic metals Cr, Fe and Co too low in energy beside many of their compounds, so one that has been made can seem unstable, most of all where that element is among its competing phases.", "r²SCAN can give a metal moments that are too large, or that the real one lacks, and can choose the wrong order."], "caution": "Some of these results are doubtful; see the notes after them.", "structure": {"cell": {"a": 11.199, "b": 4.247, "c": 10.871, "beta": 118.38}, "sites": [["La", "4i", 0.1137, 0, 0.4055], ["La", "4i", 0.2929, 0, 0.8558], ["Co", "4i", 0.4612, 0, 0.1998], ["Si", "4i", 0.0387, 0, 0.9117], ["Si", "4i", 0.403, 0, 0.3819]], "relaxed_in": "r²SCAN", "starting_structure": "a guess, made by putting other elements into a known structure and scaling its cell"}, "values": {"sites": {"La1": {"Vzz_1e21_V_per_m2": -11.8, "asymmetry": 0.47, "isotope": "139La", "quadrupole_coupling_size_MHz": 58.8, "highest_NQR_line_MHz": 12.3}, "La2": {"Vzz_1e21_V_per_m2": -6.36, "asymmetry": 0.12, "isotope": "139La", "quadrupole_coupling_size_MHz": 31.7, "highest_NQR_line_MHz": 6.77}, "Co": {"Vzz_1e21_V_per_m2": 7.38, "asymmetry": 0.36, "Vzz_axis": "at 83° to its shortest bond (to Si)", "isotope": "59Co", "quadrupole_coupling_size_MHz": 74.9, "highest_NQR_line_MHz": 15.8}, "Si1": {"Vzz_1e21_V_per_m2": 2.35, "asymmetry": 0.52}, "Si2": {"Vzz_1e21_V_per_m2": 2.54, "asymmetry": 0.81}}}, "ground_state": {"method": "r²SCAN", "program": "dft", "energy_above_hull_meV_per_atom": 86, "magnetic_order": "antiferromagnetic"}, "notes_on_the_results": {"notes": ["By Löwdin's projections, Co's d orbitals hold 7.80 electrons, and dxy + dx²−y² − (dxz + dyz)/2 − dz² is −0.07, with z along the axis of Vzz. These counts move charge from anions to cations, so they compare only between sites with like neighbours, and to about 0.03 electron. A positive imbalance makes Vzz more positive, but uneven p orbitals, which aren't counted, often outweigh it.", "At La1, La2, Si1 and Si2, a coarser mesh of k-points may change the gradient by up to a quarter, or by 0.04 × 10²¹ V/m² where it is small.", "Where the asymmetry is near 1, Vzz's sign and axis say little.", "The remaining notes are on the crystal's structure and ground state.", "Another structure of this formula, one built by analogy in space group C2/m too but with its atoms arranged differently, lies 6 meV per atom below the crystal.", "In its magnetic order, a distortion shifts atoms by up to 0.02 Å, which is averaged out in the structure that is given."]}, "run_times": {"this_property": ["r²SCAN single point with electric field gradients, 2 runs (20 atoms, spin-polarised): 4.4 min (240 k-points) and 9.3 min (462 k-points) on 16 vCPUs (Intel Xeon).", "r²SCAN single point (20 atoms, 256 k-points, spin-polarised): 6.5 min on 16 vCPUs (Intel Xeon).", "Together these used 5.4 vCPU-hours."]}}